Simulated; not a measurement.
{"formula": "Ni2RhSe2", "space_group": "P-1", "property": "plasma frequency and Fermi velocity", "method": {"name": "r²SCAN", "program": "The DFT code and BoltzTraP2 26.3.1", "known_error": "In our tests on 28 metals, its plasma frequencies missed the measured ones by 13% in the median and were mostly too high, most of all in the magnets Fe and FeSn, at 1.7 and 2.6 times the measured."}, "notes": ["BoltzTraP2 interpolated the bands from 2041 irreducible k-points. The sums over the Fermi surface are at 300 K, without spin–orbit coupling. The plasma frequency is Drude's, unscreened. All electrons are taken to have one mean free path λ, which isn't calculated. Correlations that make electrons heavier are left out."], "values": {"plasma_frequency_eV": 2.96, "rms_fermi_velocity_1e5_m_per_s": 3.2, "resistivity_times_mean_free_path_1e-16_ohm_m2": 19.6, "lowest_plasma_frequency_eV": 2.58, "highest_plasma_frequency_eV": 3.27, "resistivity_times_mean_free_path_along_best_axis_1e-16_ohm_m2": 16.6, "resistivity_times_mean_free_path_along_worst_axis_1e-16_ohm_m2": 23.8}, "structure": {"cell": {"a": 5.364, "b": 5.815, "c": 6.097, "alpha": 116.29, "beta": 113.49, "gamma": 93.7}, "sites": [["Ni", "2i", 0.037, 0.2464, 0.2142], ["Ni", "2i", 0.4009, 0.0316, 0.7791], ["Rh", "2i", 0.2537, 0.4808, 0.0073], ["Se", "2i", 0.1659, 0.9079, 0.2908], ["Se", "2i", 0.3384, 0.6017, 0.6972]], "relaxed_in": "r²SCAN", "starting_structure": "a calculated one from the Alexandria database"}, "ground_state": {"method": "r²SCAN", "program": "dft", "energy_above_hull_meV_per_atom": 142, "magnetic_order": "none"}, "notes_on_the_results": {"notes": ["The plasma frequency is 3.27 eV at 21° from [111], 2.99 at 18° from c and 2.58 at 18° from [1−10], with a root mean square of 2.96. On their own k-mesh, these sums have 0.49 states per eV and atom at the Fermi level.", "The resistivity times λ is 16.6 × 10⁻¹⁶ Ω m² at 15° from the normal to the bc plane, 19.7 at 11° from c and 23.8 at 25° from [1−10], with a harmonic mean of 19.6."]}, "run_times": {"this_property": ["r²SCAN single point with band energies, 6 runs (10 atoms, 392 k-points): from 22 s (bands at 727 k-points) to 1.8 min (bands at 1,020 k-points) on 16 vCPUs, summing to 4.8 min.", "BoltzTraP2, band interpolation and Boltzmann transport, 3 runs (10 atoms, 6 bands): from 4 s (290 irreducible k-points) to 25 s (2,041 irreducible k-points) on 4 vCPUs (AMD EPYC), summing to 36 s.", "Together these used 79 vCPU-minutes."]}}